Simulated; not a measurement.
{"material": "amorphous SiO₂/largely crystalline HfO₂ with an oxide layer of 75% Zr and 25% Ce", "family": "dipole layers between amorphous silica and largely crystalline hafnia", "design": {"dopant": "Ce", "codopant": "Zr", "share": 75}, "added_cations_1e14_per_cm2": {"Ce": 1.81, "Zr": 5.44}, "method": "Learned potentials made this structure. NEP89 quenched the two films, and PET-MAD relaxed them, and then, with every mass set to 25 u, melted the middle of the stack at 5000 K, held it at 3200 K for 4.5 ps, cooled it to 1400 K in 9 ps and then to 100 K, and relaxed it. r²SCAN at 500 eV (PAW, Γ point, dipole correction) then relaxed it for up to 12 steps, towards 0.12 eV/Å. Atoms tagged 0 stayed where the potentials put them, and those tagged 2 moved as one body. The undoped stacks' and crystalline oxides' values were calculated beforehand in the DFT code, with the same PAW files. A threshold shift is the vacuum step of a blank, which is the same stack with a layer of HfO₂, less this stack's.", "check_against_measurements": "This method missed its check: for six elements, differences between mean shifts were 0.32 V off, where 0.25 was allowed and predicting no change gives 0.44. That supports a large change's direction, and not its size. The other quantities are unchecked. No measured shift was compared for Ce. No measured shift was compared for Zr.", "limits": "There is no silicon channel, gate metal or fixed charge, and the layer was put at the interface by hand. The potentials have no explicit long-range electrostatics. PET-MAD's energies favour large dipoles more than r²SCAN's do, so it probably exaggerates differences between layers. The slab's free faces can set its gap. The melt's height is fixed by an assumed volume for each oxide, which the added thickness mostly repeats.", "note": "This is one small glass. Its step scatters from glass to glass by 0.6 to 1.2 V, depending on the layer, so only the mean of many is a prediction. A state's shares are as the DFT code divides it among the atoms, and another division would give other shares.", "zero_of_the_shifts": "The blank only adds HfO₂ to HfO₂, which should shift nothing, yet its vacuum step lies 0.26 ± 0.05 V from that of the stack with no layer, for an unknown cause. So the zero of these shifts is unsure by about that much, and those from the blank were mostly more negative than the measured ones.", "threshold_shift_of_all_cells_V": {"mean": -0.289, "standard_error": 0.06, "cells": 124, "mean_from_the_stack_with_no_layer": -0.02}, "r2SCAN": {"vacuum_step_hafnia_less_silica_eV": -1.366, "slab_gap_eV": 1.278, "highest_filled_state_shares": {"O": 0.95, "Si": 0.01, "Hf": 0.02, "Ce": 0.01, "Zr": 0.01}, "lowest_empty_state_shares": {"O": 0.03, "Si": 0.0, "Hf": 0.0, "Ce": 0.96, "Zr": 0.0}, "threshold_shift_V": 0.09, "largest_force_left_eV_per_angstrom": 0.066, "dopants": {"Ce": {"effective_coordination_number": 4.83, "oxygen_bond_angstrom": 2.219, "share_of_its_oxygens_on_Si": 0.27, "share_of_its_oxygens_on_Hf": 0.64}, "Zr": {"effective_coordination_number": 5.25, "oxygen_bond_angstrom": 2.075, "share_of_its_oxygens_on_Si": 0.42, "share_of_its_oxygens_on_Hf": 0.42}}, "Si_O_Si_bridges": 42, "oxygens_on_one_Si": 12, "O_O_bonds": 0}, "structure_from_the_learned_potentials": {"cell_angstrom": [10.5, 10.5, 29.0], "elements": "O O O O O O Si O Si Si Si O O O O O Si Si Si O O O O O O Si Si Si O O O Si O O O O Si O O O O Si O O O O Si Si O O Si Si O O Si O O O O O Si Si Si Si O O O Si O O O Si O O Hf O O Hf Hf Hf O O O Hf O O O O Hf O O O Hf O O Hf O O O O Hf O Hf O O Hf O O O O O O Hf Hf Hf O Hf Hf O O O Hf Hf O Hf O O O Hf O Hf O O O O O O O O Hf Hf O O Hf Ce O O Zr O O O O O O O Zr Zr O Zr Ce Zr O O Zr O O O O", "tags": "010001100100101110101101100111011110100001101111011100001100000110101010222211121121122122122121222111221222211122111111122211121211212121222211111111111111111111111111", "positions_angstrom": [[2.609, 7.785, 8.142], [7.751, 4.273, 11.471], [5.663, 5.964, 8.359], [4.306, 8.141, 6.194], [8.296, 1.01, 6.03], [5.969, 7.964, 12.039], [9.307, 0.352, 12.053], [8.242, 5.737, 7.354], [5.286, 4.387, 8.292], [10.418, 0.219, 14.819], [10.488, 8.053, 6.308], [6.395, 3.799, 7.283], [3.563, 3.347, 11.614], [2.153, 3.563, 5.574], [5.402, 3.911, 9.81], [1.409, 9.98, 9.02], [2.49, 4.578, 11.497], [8.825, 5.439, 5.867], [1.308, 8.346, 8.904], [3.838, 4.085, 7.631], [4.537, 1.539, 9.798], [3.176, 6.044, 11.396], [0.274, 1.742, 5.863], [8.497, 1.73, 11.843], [4.773, 10.241, 12.993], [6.728, 1.001, 6.36], [0.624, 3.317, 6.108], [4.181, 0.316, 14.402], [7.81, 6.464, 9.696], [10.004, 10.48, 10.652], [6.477, 1.127, 7.988], [5.481, 0.372, 9.146], [1.574, 4.517, 12.868], [3.53, 8.668, 11.36], [7.773, 3.105, 13.948], [6.797, 8.0, 7.378], [0.506, 3.699, 9.294], [1.538, 8.068, 5.79], [9.853, 0.628, 8.058], [2.889, 5.972, 6.118], [6.051, 10.086, 5.936], [2.417, 7.491, 11.545], [0.631, 2.123, 9.724], [4.785, 4.361, 5.214], [5.206, 1.323, 15.13], [1.729, 4.402, 10.074], [4.865, 2.779, 10.823], [0.26, 0.583, 9.377], [9.567, 6.902, 5.57], [9.703, 4.534, 9.814], [5.026, 9.236, 11.726], [8.632, 5.416, 10.694], [9.976, 4.324, 5.538], [4.895, 9.647, 8.258], [7.15, 6.618, 8.171], [6.222, 2.207, 5.377], [10.356, 4.371, 15.03], [1.293, 7.692, 10.368], [7.487, 4.775, 5.104], [0.604, 3.731, 7.662], [3.409, 4.463, 6.096], [5.507, 8.925, 6.94], [6.265, 3.812, 5.663], [7.51, 2.92, 12.355], [1.569, 7.416, 12.916], [0.049, 7.833, 7.959], [10.436, 0.524, 13.221], [2.859, 7.511, 6.558], [9.131, 6.361, 11.945], [9.984, 9.557, 5.958], [5.836, 10.056, 10.53], [9.77, 0.587, 6.451], [8.908, 3.603, 21.881], [1.915, 8.854, 21.888], [7.158, 10.268, 22.367], [3.658, 1.208, 23.896], [7.361, 1.697, 16.544], [3.609, 0.741, 18.695], [6.982, 0.58, 18.14], [5.41, 2.355, 23.469], [3.663, 7.504, 19.943], [7.413, 7.434, 19.63], [3.664, 8.899, 23.847], [1.947, 3.431, 19.75], [7.062, 4.692, 20.153], [1.911, 6.132, 22.079], [7.161, 6.458, 23.891], [0.201, 4.769, 20.225], [7.16, 5.018, 22.365], [1.911, 3.604, 21.884], [9.455, 2.764, 17.765], [5.413, 3.601, 21.882], [3.659, 10.267, 22.37], [5.431, 7.149, 18.259], [8.91, 8.852, 21.885], [7.002, 5.756, 18.174], [0.162, 6.458, 23.893], [5.409, 0.88, 22.081], [7.16, 1.209, 23.891], [0.046, 1.69, 15.579], [0.22, 6.139, 18.626], [1.878, 7.378, 18.144], [8.909, 2.355, 23.466], [3.661, 3.65, 23.841], [3.686, 2.228, 20.091], [1.912, 7.603, 23.471], [1.91, 0.882, 22.08], [0.16, 1.21, 23.894], [3.662, 6.456, 23.892], [2.137, 2.093, 18.068], [3.821, 7.054, 16.452], [7.217, 6.814, 16.526], [0.16, 10.269, 22.369], [3.66, 5.018, 22.365], [8.983, 8.767, 19.708], [1.062, 9.777, 15.452], [5.439, 3.337, 19.774], [3.614, 6.102, 18.454], [7.091, 9.323, 17.029], [0.276, 9.994, 20.163], [3.681, 4.78, 20.189], [5.411, 7.604, 23.467], [1.91, 2.355, 23.469], [0.159, 8.9, 23.844], [5.589, 8.502, 19.8], [9.6, 7.822, 17.832], [7.245, 2.232, 19.527], [8.91, 0.879, 22.079], [1.905, 8.684, 19.81], [5.408, 8.852, 21.882], [5.594, 2.913, 16.278], [0.172, 7.458, 20.114], [5.411, 6.13, 22.076], [0.195, 2.279, 19.905], [7.158, 8.901, 23.841], [7.184, 4.227, 16.496], [7.16, 3.652, 23.843], [9.035, 10.057, 15.27], [0.157, 3.651, 23.84], [0.16, 5.019, 22.366], [8.911, 7.604, 23.47], [8.911, 6.131, 22.079], [3.965, 9.486, 15.42], [8.955, 3.476, 19.659], [1.986, 3.064, 14.794], [2.799, 1.19, 14.221], [6.738, 8.277, 14.6], [8.624, 8.27, 16.077], [3.517, 10.047, 20.302], [5.214, 4.576, 18.118], [5.143, 9.885, 18.312], [1.061, 6.888, 15.576], [2.151, 9.876, 18.055], [7.104, 9.939, 20.181], [8.953, 5.173, 18.402], [7.762, 7.832, 12.87], [0.308, 6.15, 13.895], [8.391, 9.58, 12.406], [5.585, 8.205, 16.231], [0.228, 0.991, 18.098], [8.788, 3.183, 15.762], [5.983, 2.472, 11.953], [8.906, 10.424, 18.429], [2.214, 8.346, 16.267], [5.175, 1.951, 18.016], [3.744, 3.628, 15.646], [1.88, 4.87, 18.274], [9.148, 7.221, 14.38]]}, "structure_after_r2SCAN": {"cell_angstrom": [10.5, 10.5, 29.0], "elements": "O O O O O O Si O Si Si Si O O O O O Si Si Si O O O O O O Si Si Si O O O Si O O O O Si O O O O Si O O O O Si Si O O Si Si O O Si O O O O O Si Si Si Si O O O Si O O O Si O O Hf O O Hf Hf Hf O O O Hf O O O O Hf O O O Hf O O Hf O O O O Hf O Hf O O Hf O O O O O O Hf Hf Hf O Hf Hf O O O Hf Hf O Hf O O O Hf O Hf O O O O O O O O Hf Hf O O Hf Ce O O Zr O O O O O O O Zr Zr O Zr Ce Zr O O Zr O O O O", "tags": "010001100100101110101101100111011110100001101111011100001100000110101010222211121121122122122121222111221222211122111111122211121211212121222211111111111111111111111111", "positions_angstrom": [[2.609, 7.785, 8.142], [7.695, 4.286, 11.358], [5.663, 5.964, 8.359], [4.306, 8.141, 6.194], [8.296, 1.01, 6.03], [6.031, 7.923, 11.788], [9.325, 0.386, 11.857], [8.242, 5.737, 7.354], [5.286, 4.387, 8.292], [10.563, 0.302, 14.498], [10.488, 8.053, 6.308], [6.395, 3.799, 7.283], [3.567, 3.349, 11.555], [2.153, 3.563, 5.574], [5.401, 3.875, 9.786], [1.478, 9.986, 8.935], [2.568, 4.629, 11.362], [8.825, 5.439, 5.867], [1.314, 8.356, 8.889], [3.838, 4.085, 7.631], [4.485, 1.493, 9.759], [3.279, 6.076, 11.225], [0.274, 1.742, 5.863], [8.53, 1.772, 11.635], [4.859, 10.262, 12.768], [6.728, 1.001, 6.36], [0.624, 3.317, 6.108], [4.29, 0.361, 14.157], [7.849, 6.47, 9.683], [10.019, 10.415, 10.499], [6.477, 1.127, 7.988], [5.495, 0.382, 9.103], [1.657, 4.61, 12.72], [3.627, 8.704, 11.152], [7.734, 3.098, 13.773], [6.797, 8.0, 7.378], [0.545, 3.662, 9.27], [1.538, 8.068, 5.79], [9.853, 0.628, 8.058], [2.889, 5.972, 6.118], [6.051, 10.086, 5.936], [2.546, 7.531, 11.441], [0.734, 2.096, 9.7], [4.785, 4.361, 5.214], [5.341, 1.337, 14.866], [1.761, 4.436, 9.981], [4.843, 2.731, 10.763], [0.335, 0.577, 9.307], [9.567, 6.902, 5.57], [9.708, 4.434, 9.769], [5.13, 9.232, 11.542], [8.668, 5.357, 10.612], [9.976, 4.324, 5.538], [4.895, 9.647, 8.258], [7.15, 6.618, 8.171], [6.222, 2.207, 5.377], [10.478, 4.409, 14.724], [1.314, 7.731, 10.371], [7.487, 4.775, 5.104], [0.604, 3.731, 7.662], [3.409, 4.463, 6.096], [5.507, 8.925, 6.94], [6.265, 3.812, 5.663], [7.5, 2.9, 12.189], [1.834, 7.472, 12.898], [0.049, 7.833, 7.959], [10.549, 0.614, 12.913], [2.859, 7.511, 6.558], [9.272, 6.264, 11.832], [9.984, 9.557, 5.958], [5.992, 10.1, 10.433], [9.77, 0.587, 6.451], [9.136, 3.69, 21.428], [2.143, 8.941, 21.435], [7.386, 10.355, 21.913], [3.886, 1.295, 23.442], [7.549, 1.788, 16.195], [3.808, 0.815, 18.244], [7.164, 0.645, 17.768], [5.638, 2.442, 23.016], [3.911, 7.585, 19.519], [7.638, 7.522, 19.188], [3.892, 8.986, 23.393], [2.16, 3.511, 19.296], [7.281, 4.785, 19.698], [2.139, 6.219, 21.625], [7.389, 6.546, 23.437], [0.441, 4.861, 19.754], [7.388, 5.105, 21.912], [2.139, 3.691, 21.431], [9.654, 2.81, 17.389], [5.641, 3.688, 21.429], [3.888, 10.354, 21.917], [5.649, 7.198, 17.821], [9.138, 8.939, 21.431], [7.23, 5.816, 17.724], [0.39, 6.545, 23.44], [5.637, 0.968, 21.628], [7.388, 1.296, 23.438], [0.312, 1.753, 15.256], [0.455, 6.226, 18.125], [2.14, 7.442, 17.765], [9.137, 2.442, 23.013], [3.89, 3.737, 23.387], [3.889, 2.308, 19.641], [2.14, 7.69, 23.017], [2.139, 0.969, 21.627], [0.388, 1.297, 23.44], [3.89, 6.544, 23.438], [2.331, 2.166, 17.61], [3.987, 7.076, 16.021], [7.484, 6.943, 16.14], [0.388, 10.356, 21.916], [3.889, 5.105, 21.911], [9.215, 8.824, 19.282], [1.096, 9.716, 15.09], [5.653, 3.407, 19.333], [3.843, 6.16, 18.029], [7.243, 9.425, 16.627], [0.503, 10.078, 19.71], [3.903, 4.862, 19.739], [5.639, 7.691, 23.013], [2.138, 2.442, 23.015], [0.388, 8.987, 23.391], [5.817, 8.556, 19.367], [9.852, 7.956, 17.431], [7.466, 2.323, 19.123], [9.138, 0.966, 21.625], [2.138, 8.751, 19.382], [5.637, 8.939, 21.428], [5.83, 2.993, 15.872], [0.4, 7.523, 19.662], [5.639, 6.217, 21.623], [0.426, 2.358, 19.492], [7.386, 8.988, 23.388], [7.411, 4.334, 16.138], [7.388, 3.739, 23.389], [9.122, 10.301, 14.961], [0.385, 3.738, 23.386], [0.388, 5.106, 21.913], [9.139, 7.691, 23.016], [9.139, 6.218, 21.626], [4.068, 9.538, 15.148], [9.181, 3.578, 19.237], [2.155, 3.143, 14.563], [2.906, 1.236, 13.996], [6.856, 8.342, 14.241], [8.834, 8.462, 15.739], [3.701, 10.151, 19.858], [5.419, 4.626, 17.663], [5.33, 9.945, 17.916], [1.093, 6.808, 15.468], [2.344, 9.937, 17.609], [7.318, 10.022, 19.743], [9.19, 5.26, 17.953], [7.855, 7.835, 12.571], [0.403, 6.209, 13.688], [8.396, 9.64, 12.233], [5.755, 8.264, 15.871], [0.442, 1.015, 17.732], [8.964, 3.218, 15.467], [5.98, 2.408, 11.856], [9.105, 10.473, 17.992], [2.355, 8.343, 15.875], [5.393, 2.018, 17.618], [3.973, 3.714, 15.238], [2.112, 4.927, 17.796], [9.353, 7.46, 14.044]]}, "run_times": ["melt and quench of 2 cells with the learned potential PET-MAD, 64 runs (168 atoms): 2,177 to 7,781 s each on 4 vCPUs (AMD EPYC, Intel Xeon).", "r²SCAN relaxation, 128 runs (168 atoms): 385 to 3,536 s each on 16 vCPUs (AMD EPYC, Intel Xeon).", "HSE06 single point, 4 runs (168 atoms): 550 to 2,776 s each on 16 vCPUs (AMD EPYC, Intel Xeon)."]}